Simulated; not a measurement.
{"formula": "Sc8InS4", "space_group": "I4/m", "property": "orbital make-up of the electronic states", "method": {"name": "r²SCAN, with Löwdin's projections of the states", "program": "our DFT code", "known_error": "In our tests on 61 crystals, our DFT code and VASP agreed within 0.05 eV on a centre and 1 point on a share nine times in ten, but another choice of orbitals often changes a share by 10 to 60% of itself, and typically moves a centre by 0.1 eV, or by 0.3 for an early metal's d and 0.7 for a metal's p."}, "notes": ["Our DFT code projects the states on free atoms' orbitals, made orthogonal by Löwdin's method, and our own script averages over energy, so counts and shares are approximate.", "A shell's centre is the mean energy of the middle 80% of its filled states, over all its element's atoms, and its marks are the means around their 10% and 90% points. Its count includes its share of the bonds, so a formally empty shell has one too.", "Energies are from the Fermi level, and states are counted down to −17 eV. A shell may have gaps between its marks, so its centre is a mean and needn't be a level. Weight in a distant band can pull a mark far out, and the centre too.", "Densities of states are of both spins, and are converged to about 5%, except beside narrow peaks and in dips. Those at the Fermi level are averaged over about 0.1 eV, so beside a steep edge they take in its tail.", "The rest of the states lies in shells that aren't named, such as most elements' outer s, or in no orbital, as between the atoms. Most metals' empty p shells aren't projected on, so their neighbours' counts and shares take in part of that weight.", "The d shell of Sc is wide enough to take in part of the neighbours' states, so its weight in the filled states and at the Fermi level can be too high.", "These states are calculated without spin–orbit coupling, which would split In 5p."], "values": {"filled_shells": {"Sc 3d": {"electrons_per_atom": 1.9, "centre_eV": -1.97, "lower_mark_eV": -7.2, "upper_mark_eV": -0.3}, "In 5s": {"electrons_per_atom": 1.3, "centre_eV": -5.65, "lower_mark_eV": -7.0, "upper_mark_eV": -3.9}, "In 5p": {"electrons_per_atom": 2.7, "centre_eV": -1.88, "lower_mark_eV": -4.1, "upper_mark_eV": -1.0}, "S 3p": {"electrons_per_atom": 4.7, "centre_eV": -5.38, "lower_mark_eV": -6.6, "upper_mark_eV": -4.2}}, "states_at_the_fermi_level_per_eV_per_atom": 0.38, "mean_states_per_eV_per_atom_in_ranges_from_the_fermi_level": {"−1.5 to 0 eV": 0.68, "−0.3 to 0 eV": 0.61, "0 to 0.3 eV": 0.43, "0 to 1.5 eV": 0.8}, "shares_at_the_fermi_level_percent": {"Sc 3d": 83, "In 5p": 3, "S 3p": 3, "the rest": 11}, "states_at_the_fermi_level_per_eV_per_atom_of_its_element": {"Sc 3d": 0.52, "In 5s": 0.013, "In 5p": 0.13, "S 3p": 0.032}}, "structure": {"cell": {"a": 12.185, "c": 3.622}, "sites": [["Sc", "8h", 0.0453, 0.3461, 0], ["Sc", "8h", 0.3321, 0.3699, 0], ["In", "2a", 0, 0, 0], ["S", "8h", 0.1561, 0.6876, 0]], "relaxed_in": "r²SCAN", "starting_structure": "a calculated one from the Alexandria database"}, "ground_state": {"method": "r²SCAN", "program": "our DFT code", "energy_above_hull_meV_per_atom": 81, "magnetic_order": "none"}, "notes_on_the_results": {"notes": ["Within 1.5 eV of the Fermi level the density of states, per eV and atom and averaged over about 0.1 eV, is highest (1.23) at the upper end of that range. Within 1.5 eV of the Fermi level it is lowest (0.23) at −1.15 eV."]}, "run_times": {"this_property": ["Our DFT code, r²SCAN single point with density of states (13 atoms, 10×10×10 k-mesh, 19×19×19 k-mesh for the density of states): 1.9 min on 16 vCPUs (AMD EPYC)."]}}